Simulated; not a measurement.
{"title": "The residual resistivity of WSi2 (C11b) with B on sites of Si, 12.2 for each 100 of all its sites, which is 18% of its Si sites", "composition, at.%": {"W": 33.3, "Si": 54.5, "B": 12.2}, "the perfect crystal": "WSi2 (C11b), I4/mmm (139)", "series": ["The residual resistivity of WSi2 (C11b) with B on sites of Si", "The residual resistivity of WSi2 (C11b) with defects, about 12 for each 100 of all the crystal's sites", "The residual resistivity of silicides with B on sites of Si, about 12 for each 100 of all the crystal's sites"], "method": "The Kubo–Greenwood formula, summed by our own script on the levels and velocities of plane-wave PAW DFT in VASP 6.6.1, in r²SCAN, PBEsol and LDA, all on structures that PBEsol relaxed at 520 eV on 2×2×2 k-points. Each method has one self-consistent run on each cell, on 8 other inequivalent k-points, at 400 eV, with a Gaussian smearing of 0.1 eV and the PBE PAW datasets B, Si and W. The runs have no spin, and no moments were tried. A periodic cell conducts perfectly by itself, so each one's conductivity, as a mean over directions, was summed with an added scattering rate η of 0.1 to 0.5 eV (a Lorentzian's half width), and fitted to 1/(ρ + aη) + cη. The result is the cells' mean ρ, and the extrapolation is our own. The atoms are at rest, so it leaves out phonons, as well as grain boundaries, surfaces, spin–orbit coupling and localisation beyond the cell.", "structures found by": "Three supercells of different shapes each had 63 W and 126 Si sites. In each, 23 random Si atoms were replaced by B. Each cell was shaken and relaxed on the learned potential PET-MAD, and PBEsol then relaxed its atoms and its cell. The disorder is frozen in, and wasn't annealed. We didn't calculate whether the crystal would hold so much, or would hold it in this form, so a real film may instead have other defects, clusters or a second phase.", "our tests": "We compared about 680 of our results with about 3 defects for each 100 sites, in PBEsol, with the dilute limit by another method and program, which they needn't match exactly. In hosts with ample carriers, about 530 defects with no spin gave a median of 0.99 times that limit, with four fifths between 0.78 and 1.22 times, and all between 0.3 and 2.5. Another 70 weak scatterers, whose limit is under 5 µΩ·cm, gave 0.8 to 2.3 times, and 34 that were run with spin 0.2 to 1.9. In semimetals and other hosts with few carriers, 46 gave 0.1 to 3.3 times. That leaves out the cases that we call unresolved and ten whose guests lay in another place, and no larger amount was compared. The functionals share these errors, so their spread is no bound on them.", "lab check": "This method narrowly passed its lab check on crystals. r²SCAN (or PBEsol, for three with moments) was off by a factor of 1.32 on average, where our limit for passing is 1.35, against the measured residual resistivities of 21 crystals with 2 to 26% of vacancies or solutes. It gave 0.6 to 1.3 times the measured value, but 3.5 times for one nitride whose perfect crystal is unstable. It put in the right order all ten pairs that differ only in amount, and whose measured values differ by over 20%. None had interstitials or exchanged atoms, and none was of NiAl, TiN, Ru, Mo, Rh or Ir.", "doubts": ["Some of these results are doubtful; see the notes after them."], "results": {"r²SCAN": {"the residual resistivity, in µΩ·cm": 47.9, "the same from each cell alone, µΩ·cm": [37.3, 52.2, 54.3], "the same from η of 0.2 to 0.6 eV, µΩ·cm": 57.1, "the same for the perfect crystal, which should give zero, µΩ·cm": 1.3, "states at the Fermi level, per eV and atom": 0.26, "the perfect crystal's states there": 0.069}, "PBEsol": {"the residual resistivity, in µΩ·cm": 43.9, "the same from each cell alone, µΩ·cm": [34.0, 47.1, 50.6], "the same from η of 0.2 to 0.6 eV, µΩ·cm": 52.9, "the same for the perfect crystal, which should give zero, µΩ·cm": 1.2, "states at the Fermi level, per eV and atom": 0.27, "the perfect crystal's states there": 0.073}, "LDA": {"the residual resistivity, in µΩ·cm": 43.6, "the same from each cell alone, µΩ·cm": [33.9, 46.6, 50.1], "the same from η of 0.2 to 0.6 eV, µΩ·cm": 52.4, "the same for the perfect crystal, which should give zero, µΩ·cm": 1.2, "states at the Fermi level, per eV and atom": 0.28, "the perfect crystal's states there": 0.074}}, "the methods' range, as % of their mean": 10, "the resistivity over the number of defects for each 100 of all the sites, µΩ·cm": {"r²SCAN": 3.9, "PBEsol": 3.6, "LDA": 3.6}, "each element's rough share of the states at the Fermi level within the atoms' spheres, in r²SCAN, %": {"W": 91, "Si": 7, "B": 3}, "the relaxed cells, in PBEsol": {"density, g/cm³": 10.2, "the perfect crystal's density, g/cm³": 9.95, "swelling over the perfect crystal with as many sites, % by volume (unsure by 0.5 points or more)": -4.9, "the largest principal strain of any cell against the perfect crystal, at equal volumes, % (unsure by up to 2 points)": 1.3, "rms move of the atoms from their sites, Å": 0.09, "shortest and typical distance from an atom of the first element to the nearest of the second, Å": {"B–B": [2.04, 2.72], "B–W": [2.31, 2.44], "B–Si": [2.4, 2.46], "W–W": [2.9, 3.09], "W–Si": [2.44, 2.52], "Si–Si": [2.48, 2.56]}}, "the first cell": {"vectors, Å": [[-10.968, 4.694, 3.876], [6.272, 9.389, 7.764], [1.562, 7.828, -11.645]], "atoms, Å": [["B", 1.53, 7.82, -8.97], ["B", -1.56, 10.95, -6.63], ["B", -1.59, 4.73, -1.14], ["B", -1.58, 4.67, 1.12], ["B", 1.52, 4.78, 1.2], ["B", -3.14, 9.37, -2.73], ["B", 1.83, 8.09, 1.45], ["B", 3.17, 12.55, -2.66], ["B", -6.28, 15.66, -5.1], ["B", 0.02, 9.42, 5.02], ["B", 3.19, 15.68, -2.62], ["B", 3.04, 9.26, 2.6], ["B", 4.71, 11.01, 1.17], ["B", -4.74, 17.24, 1.23], ["B", -1.56, 14.11, 1.23], ["B", 0.03, 12.5, 2.69], ["B", 1.54, 14.1, -1.22], ["B", 4.71, 17.18, -1.24], ["B", 0.01, 3.07, -2.78], ["B", -4.7, 14.06, 6.54], ["B", -1.56, 14.05, 6.58], ["B", -4.69, 10.96, -8.92], ["B", -3.14, 18.79, 2.65], ["Si", 1.54, 7.83, -6.51], ["Si", -3.06, 3.17, 2.57], ["Si", -0.01, 6.25, -5.19], ["Si", -0.08, 6.18, -2.55], ["Si", -0.01, 3.24, 2.49], ["Si", 1.56, 10.95, -6.49], ["Si", 1.49, 4.64, -1.29], ["Si", -6.29, 12.51, -5.19], ["Si", -6.28, 12.51, -2.6], ["Si", -6.29, 6.25, 2.61], ["Si", -6.34, 6.31, 5.21], ["Si", -4.63, 7.85, -1.33], ["Si", -4.69, 7.79, 1.29], ["Si", -3.07, 9.44, -5.2], ["Si", -3.08, 12.47, -5.21], ["Si", -3.12, 12.53, -2.58], ["Si", -3.05, 6.19, 2.56], ["Si", -3.12, 6.26, 5.18], ["Si", -1.61, 7.87, -1.32], ["Si", -1.51, 7.8, 1.3], ["Si", -0.07, 9.45, -5.22], ["Si", 0.01, 9.39, -2.58], ["Si", -0.04, 12.48, -5.18], ["Si", 0.08, 12.6, -2.52], ["Si", 0.06, 6.18, 2.5], ["Si", 1.59, 14.08, -6.46], ["Si", 1.53, 7.81, -1.22], ["Si", 3.12, 9.4, -5.17], ["Si", 3.13, 9.41, -2.55], ["Si", 3.14, 12.53, -5.15], ["Si", 3.01, 6.27, 2.51], ["Si", 3.12, 6.27, 5.16], ["Si", -7.86, 10.94, -1.3], ["Si", -7.88, 10.94, 1.31], ["Si", -6.28, 15.65, -2.63], ["Si", -6.29, 9.4, 2.62], ["Si", -6.36, 9.36, 5.22], ["Si", -4.63, 10.9, -1.32], ["Si", -4.69, 10.97, 1.31], ["Si", -4.69, 7.83, 6.47], ["Si", -3.13, 15.67, -2.58], ["Si", -3.11, 9.4, 2.59], ["Si", -3.11, 9.41, 5.17], ["Si", -1.58, 10.92, -1.3], ["Si", -1.48, 11.03, 1.35], ["Si", -1.48, 7.86, 6.46], ["Si", 0.1, 15.59, -2.53], ["Si", 0.05, 9.35, 2.58], ["Si", 1.61, 11.02, -1.3], ["Si", 1.54, 11.0, 1.35], ["Si", 1.54, 7.88, 6.47], ["Si", 3.13, 9.41, 5.14], ["Si", 4.7, 11.09, -1.34], ["Si", 6.23, 15.67, -5.15], ["Si", 6.27, 15.7, -2.51], ["Si", -6.3, 12.54, 2.64], ["Si", -6.26, 12.67, 5.27], ["Si", -4.71, 14.1, -1.28], ["Si", -4.72, 14.11, 1.32], ["Si", -4.72, 17.22, -1.25], ["Si", -4.71, 10.98, 6.46], ["Si", -3.14, 18.79, -2.58], ["Si", -3.09, 12.57, 2.58], ["Si", -3.13, 12.65, 5.23], ["Si", -1.56, 14.1, -1.24], ["Si", -1.55, 17.22, -1.27], ["Si", -1.64, 17.28, 1.33], ["Si", -1.5, 10.91, 6.44], ["Si", -1.48, 11.01, 9.09], ["Si", -0.04, 12.57, 5.18], ["Si", 1.54, 14.03, 1.29], ["Si", 1.65, 17.17, -1.33], ["Si", 1.59, 17.2, 1.27], ["Si", 1.53, 10.91, 6.43], ["Si", 3.17, 18.79, -2.54], ["Si", 3.21, 12.41, 2.51], ["Si", 3.19, 12.53, 5.17], ["Si", 4.64, 14.04, -1.4], ["Si", 4.71, 14.07, 1.24], ["Si", -1.58, 7.82, -6.54], ["Si", 4.76, 11.02, 6.4], ["Si", -0.01, 9.28, -10.28], ["Si", 6.22, 12.4, 2.5], ["Si", -4.7, 14.07, 9.01], ["Si", -3.14, 15.66, 2.54], ["Si", -3.12, 15.53, 5.21], ["Si", -1.58, 20.35, -1.28], ["Si", -7.99, 10.96, -6.4], ["Si", -7.8, 4.65, 1.3], ["Si", -0.06, 15.59, 2.53], ["Si", -0.03, 15.59, 5.18], ["Si", -4.7, 10.96, -6.51], ["Si", -4.69, 4.67, -1.3], ["Si", -4.75, 4.62, 1.33], ["Si", -3.13, 6.23, -5.2], ["Si", -3.06, 6.16, -2.57], ["Si", -9.44, 9.36, -2.65], ["Si", -9.5, 6.33, 2.55], ["Si", -7.88, 14.1, -6.43], ["Si", -7.86, 7.8, -1.31], ["Si", -7.85, 7.8, 1.3], ["Si", -6.26, 9.38, -5.18], ["Si", -6.27, 9.37, -2.6], ["W", -0.01, 0.02, 0.0], ["W", -3.05, 3.17, -0.02], ["W", -1.53, 4.62, -3.9], ["W", 0.01, 6.28, -7.82], ["W", -0.08, 3.21, 0.0], ["W", 1.51, 4.64, -3.87], ["W", -6.27, 12.51, -7.77], ["W", -6.28, 6.23, -0.02], ["W", -4.67, 7.82, -3.88], ["W", -3.1, 9.42, -7.79], ["W", -3.13, 12.48, -7.77], ["W", -3.07, 6.19, 0.01], ["W", -1.59, 7.83, -3.87], ["W", -0.02, 9.38, -7.78], ["W", -0.01, 12.5, -7.72], ["W", -0.07, 6.15, 0.0], ["W", 1.54, 7.82, -3.87], ["W", 3.11, 9.4, -7.8], ["W", 1.59, 4.67, 3.83], ["W", 3.05, 6.27, 0.04], ["W", -7.89, 10.95, -3.91], ["W", -7.9, 7.84, 3.92], ["W", -6.28, 9.38, 0.0], ["W", -4.68, 10.93, -3.86], ["W", -4.7, 7.82, 3.88], ["W", -3.12, 9.38, 0.02], ["W", -1.58, 10.94, -3.84], ["W", -1.52, 7.84, 3.9], ["W", 0.03, 9.37, 0.02], ["W", 1.58, 10.98, -3.86], ["W", 1.57, 7.87, 3.85], ["W", 3.13, 9.43, 0.1], ["W", 4.69, 11.0, -3.85], ["W", 4.69, 7.86, 3.86], ["W", -6.28, 12.52, 0.01], ["W", -4.72, 14.1, -3.9], ["W", -6.29, 9.39, 7.75], ["W", -4.7, 10.98, 3.89], ["W", -3.11, 12.55, 0.03], ["W", -1.55, 14.1, -3.88], ["W", -1.55, 17.23, -3.87], ["W", -1.5, 10.96, 3.89], ["W", 0.0, 12.57, 0.02], ["W", 1.66, 14.09, -3.8], ["W", 1.6, 17.2, -3.85], ["W", 1.56, 10.95, 3.86], ["W", 3.12, 12.54, -0.04], ["W", 4.67, 14.08, -3.85], ["W", 4.67, 17.21, -3.84], ["W", 4.72, 10.89, 3.79], ["W", -4.69, 17.23, 3.81], ["W", -4.75, 14.14, 3.92], ["W", -3.14, 15.66, 0.03], ["W", -3.12, 12.55, 7.73], ["W", -1.54, 14.06, 3.82], ["W", 0.01, 15.62, 0.01], ["W", 0.01, 12.53, 7.74], ["W", 1.57, 14.05, 3.85], ["W", 3.15, 15.63, -0.1], ["W", -3.19, 18.76, 0.04], ["W", -3.16, 15.61, 7.73], ["W", -1.58, 17.22, 3.86], ["W", 0.02, 18.8, -0.01]]}, "notes_on_the_results": {"doubts": ["In PBEsol and LDA a higher range of η moves the value by over 20%.", "The perfect crystal has few or slow carriers, which so few k-points sample poorly, so with few or weak defects the value may be off severalfold."]}, "run_times": ["relaxations with the learned potential PET-MAD, and not DFT, 4 runs (189 atoms): 31 to 39 s each on 4 vCPUs (AMD EPYC).", "PBEsol relaxation, in VASP, 5 runs (189 atoms): 356 to 3,571 s each on 32 vCPUs (AMD EPYC, Intel Xeon).", "r²SCAN single point with optical matrix elements, in VASP, 6 runs (189 atoms): 620 to 1,695 s each on 32 vCPUs (AMD EPYC, Intel Xeon).", "PBEsol single point with optical matrix elements, in VASP, 6 runs (189 atoms): 425 to 1,076 s each on 32 vCPUs (AMD EPYC, Intel Xeon).", "LDA single point with optical matrix elements, in VASP, 6 runs (189 atoms): 498 to 1,091 s each on 32 vCPUs (AMD EPYC, Intel Xeon)."]}